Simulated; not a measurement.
{"formula": "Ag2NiScF7", "space_group": "Imm2", "property": "surface energy and band edges", "of": {"face": "(1 1 0)", "terminations": ["half a plane of F, with F at 0.40 Å and 2 F at 0.97 Å beneath it as cut", "half a plane of F, with F at 0.40 Å and 2 F at 0.98 Å beneath it as cut"]}, "method": {"name": "r²SCAN+U (U = 2.4 eV on Ni) on a slab", "program": "dft"}, "notes": ["The cut leaves half of one plane on each side, and a face that ends in a whole plane can have very different values.", "The cut breaks 8.0 Ag–F (2.46 to 2.69 Å), 4.0 Sc–F (2.00 Å) and 2.0 Ni–F (1.97 Å) bonds per nm², for the two new faces together.", "The slab's two sides differ, so its energy and stress are their means, and any pair of numbers is in the order of the terminations.", "With a U, the d or f electrons at a face may have several states, and no other was sought.", "The slab is bare and stoichiometric. A learned potential (PET-OMat) chose its cut and starting positions, from which r²SCAN+U relaxed it, with its middle held.", "The remaining notes are on the crystal's structure and ground state.", "In our tests on five chlorides and bromides, the gap in r²SCAN with a U was up to 1.5 eV too narrow. We have tested no fluoride, whose gap may be several eV too narrow.", "r²SCAN+U can choose the wrong magnetic order, or give one to a crystal that really has none."], "caution": "Some of these results are doubtful; see the notes after them.", "values": {"mean_surface_energy_J_per_m2": null, "ionisation_energy_eV": null, "electron_affinity_eV": null}, "structure": {"cell": {"a": 7.432, "b": 10.525, "c": 7.778}, "sites": [["Ag", "4c", 0.2421, 0, 0], ["Ag", "4d", 0, 0.2658, 0.2105], ["Ni", "4c", 0.2481, 0, 0.4618], ["Sc", "4d", 0, 0.2481, 0.7148], ["F", "2a", 0, 0, 0.371], ["F", "2b", 0, 0.5, 0.0482], ["F", "4d", 0, 0.1545, 0.944], ["F", "4d", 0, 0.3487, 0.4907], ["F", "8e", 0.1978, 0.1325, 0.6392], ["F", "8e", 0.1999, 0.3666, 0.7848]], "relaxed_in": "r²SCAN+U (U = 2.4 eV on Ni)", "starting_structure": "a calculated one from the Materials Cloud three-dimensional crystals database, as copied in the data set Massive Atomic Diversity", "slab": {"atoms": 132, "thickness_A": 18.2, "surface_cell": {"a": 7.53, "b": 13.33, "gamma": 92.2}}}, "ground_state": {"method": "r²SCAN+U", "program": "dft", "energy_above_hull_meV_per_atom": 13, "magnetic_order": "antiferromagnetic"}, "notes_on_the_results": {"notes": ["More than 3.5 Å below the face, neighbouring atoms move 0.6 Å against each other as the slab relaxes, so it may no longer be a piece of this crystal. So its figures are unreliable, and none is given as a value."], "on_the_method": {"known_error": "None applies, since it gives no value."}}, "run_times": {"this_property": ["The learned potential PET-OMat, first guess at the structure, which DFT may not use (22 atoms): 11 s on 4 vCPUs (AMD EPYC).", "The learned potential PET-OMat, screening and relaxations of candidate slabs, 6 runs: from 9 s (at most 96 atoms) to 11 min (at most 96 atoms, 11 faces) on 16 vCPUs (AMD EPYC), summing to 25 min.", "r²SCAN+U single point, 22 runs (spin-polarised): from 23 s (22 atoms, 42 k-points) to 34 min (154 atoms, 9 k-points, cell with vacuum) on 16 vCPUs (Intel Xeon), summing to 2.8 h.", "r²SCAN+U single point (22 atoms, 36 k-points, spin-polarised): 86 s on 4 vCPUs (Intel Xeon).", "r²SCAN+U single point, 2 runs (132 atoms, spin-polarised, cell with vacuum): 13 min (32 k-points) and 13 min (36 k-points) on 32 vCPUs (Intel Xeon).", "r²SCAN+U relaxation in a fixed cell, 4 runs (6 k-points, spin-polarised, cell with vacuum): from 9.4 min (88 atoms, 14 steps) to 17 min (132 atoms, 10 steps) on 16 vCPUs (Intel Xeon), summing to 51 min.", "r²SCAN+U single point with band energies, 2 runs (132 atoms, 6 k-points, bands at 17 k-points, spin-polarised, cell with vacuum): 17 to 24 min each on 16 vCPUs (Intel Xeon).", "r²SCAN+U single point with band energies (22 atoms, 3×3×3 k-mesh, bands at 1 k-point, spin-polarised): 57 s on 4 vCPUs (Intel Xeon).", "HSE06 single point with band energies (22 atoms, 3×3×3 k-mesh, bands at 1 k-point, spin-polarised): 96 s on 16 vCPUs (AMD EPYC).", "Together these used 91 vCPU-hours.", "These runs were for 9 cuts of its faces together."]}}